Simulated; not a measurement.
{"formula": "Cu8Zn", "space_group": "I4/mmm", "property": "optical response and colour of a metal", "method": {"name": "r²SCAN", "program": "dft", "known_error": "In our tests on 21 metals, its reflectance near 633 nm missed the measured one by 4 percentage points in the median, but by 19 to 28 in copper, TiN and AuAl₂, and in an earlier test by 38 in VN."}, "notes": ["The spectrum is that of independent particles, without local fields or spin–orbit coupling. The free electrons' damping isn't calculated, but taken as 0.1 eV. The transitions between bands are smeared by 0.1 eV, and their lifetimes, which would smooth peaks and dips, are left out.", "A reflectance is a flat surface's at normal incidence, and the colour is that of its mirror reflection in daylight. They and ε are means over polarisations. The film is free-standing and has that mean ε, and the sunlight is AM1.5G. The sphere is far smaller than the wavelength, and a value for a range is a mean over photon energy.", "r²SCAN puts the filled d bands of Cu too high, so any transitions from them begin too low, in a true metal by some tenths of an eV.", "The lowest plasmon is taken as the first energy at which ε₁ rises through zero with an ε₂ under 2, or under 5 if that zero is sharp. The strongest peak of energy loss can lie far higher. Over 8 eV ε₁ often grazes zero, so the plasmon can be many eV wide, and another zero could have counted. Its energy hasn't been tested against measurement."], "caution": "The crystal's structure or ground state is in some doubt; see the notes after the results.", "values": {"unscreened_plasma_energy_of_free_electrons_eV": 8.46, "least_unscreened_plasma_energy_over_polarisations_eV": 8.28, "polarisation_of_plasmon_and_onset": "none, as they are those of the mean ε", "lowest_plasmon_eV": 10.39, "interband_onset_eV": null, "reflectance_percent": {"450 nm": 58, "550 nm": 67, "633 nm": 82, "650 nm": 85}, "permittivity_at_633_nm": {"ε1": -12, "ε2": 4.9}, "interband_ε2": {"0.5 eV": 24, "0.75 eV": 8.3, "1 eV": 4.1, "1.25 eV": 2.2, "1.5 eV": 1.5, "2 eV": 4.5, "3 eV": 6.2, "5 eV": 7.3}, "plasmonic_quality_−ε1/ε2_at_633_nm": 2.4, "colour_CIELAB": {"L*": 86, "a*": 4, "b*": 9, "C*": 10}, "sunlight_absorbed_by_an_opaque_piece_percent": 17, "daylight_through_a_10_nm_film_percent": 44, "width_of_hyperbolic_range_eV": 0.0, "absorption_of_a_small_sphere_in_water_um2_per_um3": {"400 to 700 nm": 29, "700 to 1350 nm": 0.69}, "mean_interband_ε2_from_800_to_2500_nm": 6.0}, "structure": {"cell": {"a": 7.625, "c": 3.606}, "sites": [["Cu", "8h", 0.3322, 0.3322, 0], ["Cu", "8i", 0.3348, 0, 0], ["Zn", "2a", 0, 0, 0]], "relaxed_in": "r²SCAN", "starting_structure": "a calculated one from the Alexandria database"}, "ground_state": {"method": "r²SCAN", "program": "dft", "energy_above_hull_meV_per_atom": 0, "magnetic_order": "none"}, "notes_on_the_results": {"notes": ["The free electrons' plasma energy is 8.46 eV (8.3 across c and 8.8 along c). With the transitions between bands, the lowest plasmon lies at 10.39 eV, where the mean ε₁ rises through zero and ε₂, with the free electrons' part, is 1.7.", "Up to 8 eV, the mean ε₂ of the transitions between bands has local peaks of 6.9 at 2.4 eV and 7.3 at 4.9 eV. It is already over 1 at 0.3 eV, the lowest energy that is looked at, so no onset is given. A clear window, in which it stays under 1 just above the plasmon, is looked for only where the plasmon lies under 5 eV.", "The absorption of a small sphere of it in water has no strong, clear peak between 0.5 and 5 eV, but rises to 69 μm² per μm³ by 5 eV. The sphere's plasmon needs ε₁ near −3.5 and a small ε₂.", "The remaining notes are on the crystal's structure and ground state.", "The crystal's relaxation moved far from the starting structure."]}, "run_times": {"this_property": ["r²SCAN single point with independent-particle optics (9 atoms, 648 k-points, 120 bands, k·p interpolation between the k-points): 3.0 min on 4 vCPUs (Intel Xeon)."]}}